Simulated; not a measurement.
{"formula": "Rb2TeSe4", "space_group": "C2/m", "property": "Seebeck coefficient against doping and temperature", "of": {"carriers": "electrons"}, "method": {"name": "Boltzmann equation at a constant relaxation time, on HSE06's bands with spin–orbit coupling, as our own script fitted them to its levels and r²SCAN's", "program": "The DFT code and BoltzTraP2 26.3.1", "known_error": "In our only tests with gaps over 1 eV in r²SCAN, on three oxides and TiCoSb, whose gaps reach 2.2 eV, it fell short of all 14 measured coefficients, typically by a third."}, "notes": ["BoltzTraP2 interpolated the bands from 566 k-points that symmetry leaves distinct, and misses further points near the edges by about 1 meV.", "Each mass is that of one parabolic band with as many electrons and the same conductivity or Seebeck coefficient.", "While one sign of carrier conducts, the coefficient depends on how the relaxation time changes with energy, and not on its length. The second set of values has scattering in proportion to the density of states, which in doped crystals missed measurements by more, nearly always falling short, and sometimes had the wrong sign.", "Doping only moves the Fermi level in the static crystal's bands, which is crude at 10²¹ per cm³. Phonon drag and polarons are left out, and whether the crystal can be so doped or so heated isn't calculated.", "The remaining notes are on the crystal's structure and ground state.", "Without spin–orbit coupling, a narrow gap in r²SCAN+rVV10 of a compound of Sb, Te, Hg or Tl can be too wide as well as too narrow."], "caution": "Some of these results are doubtful; see the notes after them.", "structure": {"cell": {"a": 10.995, "b": 8.561, "c": 5.283, "beta": 116.24}, "sites": [["Rb", "4i", 0.3235, 0, 0.6662], ["Te", "2a", 0, 0, 0], ["Se", "8j", 0.0849, 0.2373, 0.7381]], "relaxed_in": "r²SCAN+rVV10", "starting_structure": "a calculated one from the Materials Project"}, "values": {"net_doping_per_cm3": [1e+18, 1e+19, 1e+20, 1e+21], "seebeck_coefficient_microvolt_per_K": {"300 K": [-533, -336, -151, -52], "600 K": [-625, -428, -236, -93], "900 K": [-683, -485, -291, -121]}, "seebeck_coefficient_with_scattering_by_density_of_states_microvolt_per_K": {"300 K": [-494, -297, -114, -5], "600 K": [-572, -374, -182, -37], "900 K": [-621, -423, -228, -66]}, "seebeck_coefficient_by_axis_microvolt_per_K": {"best conducting": {"300 K": [-532, -335, -150, -54], "600 K": [-626, -428, -237, -95], "900 K": [-685, -487, -292, -123]}, "second": {"300 K": [-522, -325, -141, -44], "600 K": [-613, -416, -225, -79], "900 K": [-670, -473, -278, -110]}, "third": {"300 K": [-568, -370, -176, -26], "600 K": [-637, -439, -241, -67], "900 K": [-678, -481, -284, -107]}}, "conductivity_over_relaxation_time_1e18_per_ohm_m_s": {"300 K": [0.051, 0.51, 4.9, 42], "600 K": [0.047, 0.47, 4.6, 40], "900 K": [0.043, 0.43, 4.2, 37]}, "conductivity_over_relaxation_time_by_axis_1e18_per_ohm_m_s": {"best conducting": {"300 K": [0.13, 1.3, 13, 110], "600 K": [0.12, 1.2, 12, 100], "900 K": [0.11, 1.1, 11, 98]}, "second": {"300 K": [0.015, 0.15, 1.4, 10], "600 K": [0.013, 0.13, 1.2, 9.3], "900 K": [0.011, 0.11, 1.1, 8.5]}, "third": {"300 K": [0.0061, 0.062, 0.7, 6.4], "600 K": [0.0069, 0.07, 0.71, 5.7], "900 K": [0.0065, 0.065, 0.64, 5.1]}}, "undoped_seebeck_coefficient_microvolt_per_K": {"900 K": -366}, "undoped_seebeck_coefficient_with_scattering_by_density_of_states_microvolt_per_K": {"900 K": -704}, "undoped_seebeck_coefficient_by_axis_microvolt_per_K": {"best conducting": {"900 K": -780}, "second": {"900 K": 694}, "third": {"900 K": 259}}, "undoped_conductivity_over_relaxation_time_1e18_per_ohm_m_s": {"900 K": 0.00073}, "undoped_conductivity_over_relaxation_time_by_axis_1e18_per_ohm_m_s": {"best conducting": {"900 K": 0.0015}, "second": {"900 K": 0.00037}, "third": {"900 K": 0.00034}}, "undoped_carriers_of_each_sign_per_cm3": {"900 K": 1.1e+16}, "fermi_level_above_the_conduction_band_bottom_eV": {"300 K": [-0.1, -0.04, 0.04, 0.23], "600 K": [-0.25, -0.13, 0.0, 0.21], "900 K": [-0.43, -0.25, -0.06, 0.19]}, "conductivity_mass_in_electron_masses": {"300 K": [0.55, 0.56, 0.57, 0.68], "600 K": [0.6, 0.6, 0.61, 0.71], "900 K": [0.65, 0.65, 0.66, 0.76]}, "seebeck_mass_in_electron_masses": {"300 K": [1.4, 1.4, 1.3, 1.8], "600 K": [1.4, 1.4, 1.4, 1.6], "900 K": [1.4, 1.5, 1.5, 1.5]}, "highest_power_factor_over_relaxation_time_1e10_W_per_m_K2_s": {"300 K": 11, "600 K": 35, "900 K": 57}, "doping_at_that_power_factor_per_cm3": {"300 K": 1e+21, "600 K": 7e+20, "900 K": 7e+20}, "seebeck_coefficient_at_that_power_factor_microvolt_per_K": {"300 K": -52, "600 K": -107, "900 K": -149}, "with_a_coefficient_of_at_least_100_microvolt_per_K": {"highest_power_factor_over_relaxation_time_1e10_W_per_m_K2_s": {"300 K": 11}, "doping_at_that_power_factor_per_cm3": {"300 K": 1e+20}, "seebeck_coefficient_at_that_power_factor_microvolt_per_K": {"300 K": -143}}, "gap_of_these_bands_eV": 1.62}, "ground_state": {"method": "r²SCAN+rVV10", "program": "dft", "energy_above_hull_meV_per_atom": 0, "magnetic_order": "none"}, "notes_on_the_results": {"notes": ["The bands are r²SCAN's, corrected by a fit to HSE06's own levels at 41 k-points. Near the edges the fit misses a point that is left out of it by about 6 meV, on average.", "The bands have a gap of 1.62 eV, against a gap of 1.13 eV in r²SCAN with spin–orbit coupling.", "Within 0.3 eV of their bottom, the conduction bands have minima at the zone-boundary point k = (1, 0, −0.5) (one valley). Here k is in the reciprocal axes of the conventional cell. Valleys with a barrier of under 15 meV between them count as one.", "The undoped values hang on the gap, and the coefficient above all on the assumption that electrons and holes have the same relaxation time. At 900 K they hold only for a perfect crystal, since a real one's defects can outnumber so few carriers. At 900 K the coefficient can be tens of μV/K off, since the sums count no state over 18 kT from the Fermi level. At 300 and 600 K the gap is too wide for the sums to give them.", "The values without an axis are for grains of all orientations side by side. In so low a symmetry the axes are the conductivity's principal ones, which are found anew at each doping and temperature. It can conduct under 5% as well along the third as it does at best, so the coefficient there is of little use.", "The highest power factor is sought among the dopings of 10¹⁷ to 10²¹ per cm³ that give the coefficient the carriers' own sign, and leave the Fermi level within 0.5 eV of the gap. At 300 K it is still rising at one of those limits. At 300 K its coefficient is under 100 μV/K in size, so the carriers' own conduction of heat would leave a poor thermoelectric."]}, "run_times": {"this_property": ["r²SCAN single point, 2 runs (7 atoms): 6 s (45 k-points) and 8 s (180 k-points) on 4 vCPUs (AMD EPYC 9R45).", "r²SCAN single point with band energies, 2 runs (7 atoms, 45 k-points): 7 s (bands at 79 k-points) and 9 s (bands at 32 k-points) on 4 vCPUs (AMD EPYC).", "r²SCAN+SOC single point with band energies, 8 runs (7 atoms, 45 k-points): from 6 s (bands at 6 k-points) to 35 s (bands at 135 k-points) on 16 vCPUs (AMD EPYC), summing to 2.4 min.", "Gaussian-process model of a hybrid's correction to the bands, 3 runs: 2 s each on 4 vCPUs (AMD EPYC), summing to 6 s.", "HSE06+SOC single point with band energies, 2 runs (7 atoms, 24 k-points, light settings): 70 s (bands at 12 k-points) and 78 s (bands at 18 k-points) on 16 vCPUs (AMD EPYC).", "BoltzTraP2, band interpolation and Boltzmann transport (7 atoms, 7 bands, 566 irreducible k-points): 6 s on 4 vCPUs (AMD EPYC).", "BoltzTraP2, band interpolation and search for valleys (7 atoms, 7 bands, 566 irreducible k-points): 4 s on 4 vCPUs (AMD EPYC).", "Together these used 80 vCPU-minutes."]}}